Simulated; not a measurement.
{"formula": "La4Co2Cd3", "space_group": "P2/m", "property": "Bader charges", "method": {"name": "r²SCAN, with Bader's analysis of the density", "program": "our DFT code", "known_error": "In our tests on over 100 crystals, our DFT code's and VASP's mean charges of an element differed by 0.01 e in the median, and by about 0.3 e at most, in perchlorates, where our DFT code's match a calculation with all the electrons."}, "notes": ["Sites are numbered by element in the order of the structure's list, and are given only where an element's atoms differ by 0.05 e or more.", "A Bader charge is not an oxidation state: in a salt it's usually smaller, and in an alloy it also counts how the atoms share the space.", "Our own script averages the atoms' charges, and gives any maximum of the density on a bond between two like atoms of a non-metal or metalloid to those atoms.", "Electrons between the atoms, as in an electride, count as an atom's unless the density has a maximum there.", "The remaining notes are on the crystal's structure and ground state.", "r²SCAN puts the magnetic metals Cr, Fe and Co too low in energy beside many of their compounds, so one that has been made can seem unstable, most of all where that element is among its competing phases.", "r²SCAN can give a metal moments that are too large, or that the real one lacks, and can choose the wrong order."], "caution": "The crystal's structure or ground state is in some doubt; see the notes after the results.", "structure": {"cell": {"a": 7.788, "b": 3.775, "c": 8.444, "beta": 108.34}, "sites": [["La", "2m", 0.0895, 0, 0.7157], ["La", "2m", 0.3902, 0, 0.1908], ["Co", "2n", 0.3535, 0.5, 0.9016], ["Cd", "1b", 0, 0.5, 0], ["Cd", "2n", 0.3061, 0.5, 0.5075]], "relaxed_in": "r²SCAN", "starting_structure": "a calculated one from the Open Quantum Materials Database"}, "values": {"mean_charges_e": {"La": 1.17, "Co": -0.98, "Cd": -0.9}, "charges_of_unlike_sites_e": {"La1": 1.07, "La2": 1.26}, "mean_basin_volumes_Å3": {"La": 25.2, "Co": 20.2, "Cd": 31.6}}, "ground_state": {"method": "r²SCAN", "program": "our DFT code", "energy_above_hull_meV_per_atom": 39, "magnetic_order": "antiferromagnetic", "kind_of_order_is_decided_in_this_method": false}, "notes_on_the_results": {"notes": ["The remaining notes are on the crystal's structure and ground state.", "The magnetic order is undecided, since the lowest states are too close to rank with confidence."]}, "run_times": {"this_property": ["Our DFT code, r²SCAN single point with Bader charges (18 atoms, 192 k-points, spin-polarised): 67 s on 16 vCPUs (AMD EPYC)."]}}